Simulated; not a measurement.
{"formula": "NaMgH3", "space_group": "Pnma", "property": "Seebeck coefficient against doping and temperature", "of": {"carriers": "electrons"}, "method": {"name": "Boltzmann equation at a constant relaxation time, on HSE06's bands with spin–orbit coupling, as our own script fitted them to its levels and r²SCAN's", "program": "The DFT code and BoltzTraP2 26.3.1", "known_error": "In our only tests with gaps over 1 eV in r²SCAN, on three oxides and TiCoSb, whose gaps reach 2.2 eV, it fell short of all 14 measured coefficients, typically by a third."}, "notes": ["BoltzTraP2 interpolated the bands from 146 k-points that symmetry leaves distinct, and misses further points near the edges by about 1 meV.", "Each mass is that of one parabolic band with as many electrons and the same conductivity or Seebeck coefficient.", "The values without an axis are for grains of all orientations side by side.", "While one sign of carrier conducts, the coefficient depends on how the relaxation time changes with energy, and not on its length. The second set of values has scattering in proportion to the density of states, which in doped crystals missed measurements by more, nearly always falling short, and sometimes had the wrong sign.", "Doping only moves the Fermi level in the static crystal's bands, which is crude at 10²¹ per cm³. Phonon drag and polarons are left out, and whether the crystal can be so doped or so heated isn't calculated.", "The remaining notes are on the crystal's structure and ground state.", "The gap in r²SCAN is typically 20 to 30% too narrow, by our tests."], "structure": {"cell": {"a": 5.415, "b": 7.604, "c": 5.333}, "sites": [["Na", "4c", 0.0317, 0.25, 0.5061], ["Mg", "4a", 0, 0, 0], ["H", "4c", -0.0245, 0.25, 0.08], ["H", "8d", 0.2075, 0.5418, 0.2938]], "relaxed_in": "r²SCAN", "starting_structure": "a measured one from the Crystallography Open Database"}, "values": {"net_doping_per_cm3": [1e+18, 1e+19, 1e+20, 1e+21], "seebeck_coefficient_microvolt_per_K": {"300 K": [-403, -218, -100, -57], "600 K": [-541, -348, -185, -107], "900 K": [-640, -444, -265, -146]}, "seebeck_coefficient_with_scattering_by_density_of_states_microvolt_per_K": {"300 K": [-326, -140, -32, 14], "600 K": [-431, -238, -84, -4], "900 K": [-508, -312, -137, -28]}, "seebeck_coefficient_by_axis_microvolt_per_K": {"a": {"300 K": [-401, -215, -96, -59], "600 K": [-536, -343, -182, -103], "900 K": [-634, -438, -259, -138]}, "b": {"300 K": [-398, -213, -94, -63], "600 K": [-534, -341, -181, -115], "900 K": [-639, -443, -267, -154]}, "c": {"300 K": [-410, -228, -110, -50], "600 K": [-553, -359, -191, -104], "900 K": [-648, -451, -269, -149]}}, "conductivity_over_relaxation_time_1e18_per_ohm_m_s": {"300 K": [0.063, 0.62, 5.1, 39], "600 K": [0.053, 0.52, 4.7, 39], "900 K": [0.046, 0.46, 4.3, 37]}, "conductivity_over_relaxation_time_by_axis_1e18_per_ohm_m_s": {"a": {"300 K": [0.074, 0.72, 5.6, 44], "600 K": [0.06, 0.59, 5.2, 42], "900 K": [0.051, 0.5, 4.7, 39]}, "b": {"300 K": [0.061, 0.59, 4.5, 35], "600 K": [0.048, 0.47, 4.1, 34], "900 K": [0.041, 0.41, 3.8, 33]}, "c": {"300 K": [0.056, 0.55, 5.1, 40], "600 K": [0.051, 0.51, 4.8, 39], "900 K": [0.046, 0.46, 4.5, 38]}}, "fermi_level_above_the_conduction_band_bottom_eV": {"300 K": [-0.05, 0.02, 0.13, 0.37], "600 K": [-0.17, -0.05, 0.09, 0.34], "900 K": [-0.34, -0.16, 0.04, 0.3]}, "conductivity_mass_in_electron_masses": {"300 K": [0.44, 0.45, 0.56, 0.72], "600 K": [0.53, 0.54, 0.59, 0.73], "900 K": [0.61, 0.62, 0.65, 0.76]}, "seebeck_mass_in_electron_masses": {"300 K": [0.49, 0.52, 0.78, 1.9], "600 K": [0.72, 0.74, 0.91, 2.0], "900 K": [1.0, 1.1, 1.2, 2.0]}, "highest_power_factor_over_relaxation_time_1e10_W_per_m_K2_s": {"300 K": 13, "600 K": 44, "900 K": 79}, "doping_at_that_power_factor_per_cm3": {"300 K": 1e+21, "600 K": 1e+21, "900 K": 1e+21}, "seebeck_coefficient_at_that_power_factor_microvolt_per_K": {"300 K": -57, "600 K": -107, "900 K": -146}, "with_a_coefficient_of_at_least_100_microvolt_per_K": {"highest_power_factor_over_relaxation_time_1e10_W_per_m_K2_s": {"300 K": 5.1}, "doping_at_that_power_factor_per_cm3": {"300 K": 1e+20}, "seebeck_coefficient_at_that_power_factor_microvolt_per_K": {"300 K": -100}}, "gap_of_these_bands_eV": 4.53}, "ground_state": {"method": "r²SCAN", "program": "dft", "energy_above_hull_meV_per_atom": 0, "magnetic_order": "none"}, "notes_on_the_results": {"notes": ["The bands are r²SCAN's, corrected by a fit to HSE06's own levels at 44 k-points. Near the edges the fit misses a point that is left out of it by about 3 meV, on average.", "The bands have a gap of 4.53 eV, against a gap of 4.14 eV in r²SCAN with spin–orbit coupling.", "Within 0.3 eV of their bottom, the conduction bands have minima at Γ (one valley) and at Γ (one valley, 0.09 eV higher).", "The highest power factor is sought among the dopings of 10¹⁷ to 10²¹ per cm³ that give the coefficient the carriers' own sign, and leave the Fermi level within 0.5 eV of the gap. At 300, 600 and 900 K it is still rising at one of those limits. At 300 K its coefficient is under 100 μV/K in size, so the carriers' own conduction of heat would leave a poor thermoelectric."]}, "run_times": {"this_property": ["r²SCAN+SOC single point with band energies, 4 runs (20 atoms, 36 k-points): from 8 s (bands at 10 k-points) to 18 s (bands at 100 k-points) on 16 vCPUs (AMD EPYC), summing to 50 s.", "Gaussian-process model of a hybrid's correction to the bands, 3 runs: 1 to 2 s each on 4 vCPUs (AMD EPYC), summing to 5 s.", "HSE06+SOC single point with band energies, 2 runs (20 atoms, 24 k-points, light settings): 68 s (bands at 19 k-points) and 70 s (bands at 15 k-points) on 16 vCPUs (AMD EPYC).", "BoltzTraP2, band interpolation and Boltzmann transport (20 atoms, 8 bands, 146 irreducible k-points): 5 s on 4 vCPUs (AMD EPYC).", "BoltzTraP2, band interpolation and search for valleys (20 atoms, 8 bands, 146 irreducible k-points): 3 s on 4 vCPUs (AMD EPYC).", "Together these used 51 vCPU-minutes."]}}